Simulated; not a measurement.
{"formula": "Na3AlSb2", "space_group": "Ibam", "property": "effective masses", "method": {"name": "r²SCAN+rVV10 without spin–orbit coupling or phonons, as the bare bands' conductivity masses, averaged over each edge's carriers at 300 K", "program": "The DFT code and BoltzTraP2 26.3.1", "known_error": "In our tests against HSE06 with spin–orbit coupling, r²SCAN's mean masses were 8% off for the electrons of 12 semiconductors and 13% off for the holes of nine, which were mostly too light."}, "notes": ["A carrier's mass is the harmonic mean over directions.", "The distance to the next band is the least at one k-point, among the states within 0.1 eV of the edge.", "Spin–orbit coupling on its heavy atoms can change the masses markedly.", "Coordinates of k are in the reciprocal axes of the conventional cell.", "The remaining notes are on the crystal's structure and ground state.", "Without spin–orbit coupling, a narrow gap in r²SCAN+rVV10 of a compound of Sb, Te, Hg or Tl can be too wide as well as too narrow.", "With spin–orbit coupling a gap in r²SCAN+rVV10 is usually too narrow, so it needn't be nearer the real one than the gap without."], "values": {"electron_mass_mₑ": 0.55, "electron_masses_by_direction_mₑ": {"along a": 0.43, "along c": 0.62, "along b": 0.64}, "electron_density_of_states_mass_mₑ": 0.89, "effective_density_of_conduction_states_at_300_K_per_cm3": 2.1e+19, "conduction_bottom_at": "near k = (0, 1, 0.17)", "distance_to_the_next_conduction_band_eV": 0.81, "hole_mass_mₑ": 0.81, "hole_masses_by_direction_mₑ": {"along c": 0.62, "along a": 0.68, "along b": 1.6}, "hole_density_of_states_mass_mₑ": 1.3, "effective_density_of_valence_states_at_300_K_per_cm3": 3.6e+19, "valence_top_at": "Γ", "distance_to_the_next_valence_band_eV": 0.0}, "structure": {"cell": {"a": 6.63, "b": 14.864, "c": 6.708}, "sites": [["Na", "4a", 0, 0, 0.25], ["Na", "8j", 0.2433, 0.1772, 0], ["Al", "4b", 0.5, 0, 0.25], ["Sb", "8j", 0.2074, 0.3878, 0]], "relaxed_in": "r²SCAN+rVV10", "starting_structure": "a calculated one from the Alexandria database"}, "ground_state": {"method": "r²SCAN+rVV10", "program": "dft", "energy_above_hull_meV_per_atom": 0, "magnetic_order": "none"}, "run_times": {"this_property": ["r²SCAN+rVV10 single point with band energies, 6 runs (12 atoms, 32 k-points): from 6 s (bands at 34 k-points) to 20 s (bands at 320 k-points) on 16 vCPUs, summing to 81 s.", "r²SCAN+rVV10 single point with band energies (12 atoms, 32 k-points, bands at 1 k-point): 10 s on 4 vCPUs (AMD EPYC).", "BoltzTraP2, band interpolation and Boltzmann transport (12 atoms, 5 bands, 718 irreducible k-points): 15 s on 4 vCPUs (AMD EPYC).", "Together these used 23 vCPU-minutes."]}}